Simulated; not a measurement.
{"formula": "BaGeTeO6", "space_group": "P-6c2", "property": "point defect", "of": {"defect": "Sb on Ge's site"}, "method": {"name": "HSE06 supercell at one k-point, with the atoms held where r²SCAN left them after a search in PBEsol, and corrected for its size", "program": "VASP 6.6.1, with our DFT code for the band gap and the permittivities, and pydefect 0.10.1 for the correction", "known_error": "Twenty donors' levels were 0.13 eV from measured ones on average, but the eight deeper than 0.1 eV were 0.3 off and the worst 1.2."}, "notes": ["Charges from +1 to −1 were calculated, in a supercell of 72 atoms whose images lie 10.2 Å apart. There, at one mean-value k-point, away from Γ, VASP relaxed ten defect structures with PBEsol, and then, with r²SCAN, the best at each charge that the defect held. A relaxation stops, often at its first step in the second functional, once it is predicted to gain under 4 meV more in the first or 8 meV in the second, and that gain is counted. One that runs out of steps may have up to 50 meV left. The size correction (after Kumagai and Oba) uses a static permittivity of 7.7 to 9.7 by axis.", "VASP then ran HSE06 on three of the defect's structures and on the perfect cell, with the atoms held. Those are the states that were stable in r²SCAN or might become so, and the hybrid hasn't tested any other charge. The valence-band top is the perfect cell's highest level, moved by r²SCAN's step from its k-point to the true top, and the gap of 4.9 eV is HSE06's by our DFT code. These values leave out spin–orbit coupling, which hardly changes the ground state's gap.", "Only the nearest neighbours are listed, so longer bonds may be left out.", "The remaining notes are on the crystal's structure and ground state.", "The gap in r²SCAN is typically 20 to 30% too narrow, by our tests."], "caution": "Some of these results are doubtful; see the notes after them.", "structure": {"cell": {"a": 5.109, "c": 11.669}, "sites": [["Ba", "2b", 0, 0, 0.25], ["Ge", "2c", "1/3", "2/3", 0], ["Te", "2e", "2/3", "1/3", 0], ["O", "12l", 0.0039, 0.3885, 0.093]], "relaxed_in": "r²SCAN", "starting_structure": "a calculated one from the Open Quantum Materials Database"}, "values": {"host_band_gap_eV": 4.95, "stable_charges": null, "transition_levels": [{"charges": "+1/-1", "above_valence_band_eV": null, "below_conduction_band_eV": null}]}, "ground_state": {"method": "r²SCAN", "program": "our DFT code", "energy_above_hull_meV_per_atom": 0, "magnetic_order": "none"}, "notes_on_the_results": {"notes": ["As the Fermi level rises through the gap, the defect's charge seems to go from +1 to −1. (+1/−1) isn't settled: at a charge of 0, the study in r²SCAN, with self-interaction taken out, traps its electron, and the hybrid binds it less than that study does, and by under 0.6 eV if at all, on a structure from that study. Whatever that state's energy, the charges +1 and −1 cross 4.40 eV above the valence-band top and 0.54 eV below the conduction-band bottom, so the donor level is at least that deep. The charge of −1 may not be stable at all, since the state at a charge of 0 may lie lower.", "Counting from the valence-band top, the study from r²SCAN's energies, in the same gap, has (+1/0) at 3.71 eV. That study's energy at a charge of 0 isn't plain r²SCAN's, whose self-interaction tends to spread a carrier. The trapped electron's energy is taken from its orbital, as calculated in the same structure without that carrier. Not all of that study's levels are settled.", "At a charge of +1, it has 6 O at 1.98 Å, where Ge had 6 O at 1.91 Å. At a charge of −1, it has 6 O at 1.92 to 2.03 Å, where Ge had 6 O at 1.91 Å.", "With self-interaction taken out, the study in r²SCAN traps an electron 1.24 eV from the conduction-band bottom, at a charge of 0. Methods can differ by half an eV or more on such a carrier, even on one structure.", "These further numbers aren't settled. A state at a charge of 0 isn't counted, since a carrier is bound less than in r²SCAN with its self-interaction taken out. If it is counted, then by HSE06's own states, at +1, 0 and −1, the metastable (+1/0) lies 0.49 eV below the conduction-band bottom.", "No starting structure put a second electron into the first one's distortion, so a state with two may lie lower than any here, which would deepen its level or add one.", "HSE06 often makes so wide a gap too narrow, by a few tenths of an eV or, in the widest, by over 2 eV, so levels may lie further from one edge or both than is given, and one just inside the true gap may be missed."]}, "run_times": {"this_property": ["Our DFT code, r²SCAN single point (18 atoms, 50 k-points): 15 s on 4 vCPUs (AMD EPYC).", "Our DFT code, HSE06 single point with band energies (18 atoms, 32 k-points, bands at 1 k-point): 45 s on 16 vCPUs (AMD EPYC).", "Our DFT code, r²SCAN single point with band energies (18 atoms, 108 k-points, bands at 4 k-points): 20 s on 4 vCPUs (AMD EPYC).", "Our DFT code, r²SCAN DFPT Γ-point phonons, permittivity and Born charges with their ground state (18 atoms, 50 k-points, further k-points of its own for the field's response): 74 s on 16 vCPUs (Intel Xeon).", "pydefect, finite-size charge corrections, 15 runs: 2 to 3 s each on 4 vCPUs, summing to 34 s.", "Its runs, timed or not, include those on the perfect crystal, and the semilocal search for the defect's structures."]}}